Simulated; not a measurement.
{"formula": "Cs2CuNiCl6", "space_group": "I4/mmm", "property": "electric field gradients and quadrupole couplings", "method": {"name": "r²SCAN+U+rVV10 (U = 3 eV on Cu and 2.4 eV on Ni)", "program": "our DFT code", "known_error": "In our tests on 74 crystals, none a known magnet or with a U, 83 quadrupole couplings lay typically 10% from the measured ones, but small ones can be far off, and in four salts with nearly degenerate d orbitals Fe's Mössbauer splittings were mostly 1.6 to 3 times too large."}, "notes": ["The gradients are for atoms at rest. Vzz is the tensor's principal value of largest size. A coupling is the size of eQVzz/h, for the isotope's tabulated quadrupole moment Q (Stone, IAEA, INDC(NDS)-0833, 2021). A site's number counts its element's sites in the structure's order.", "The gradient at Ni is less sure than the known error says. In our repeats of gradients over 0.3 × 10²¹ V/m² that passed our other checks, our DFT code's and VASP's sizes differed by over a quarter at 17 of 48 sites of Ni and 12 of 44 of Ir, against 4% of all others.", "The gradients are those of the magnetic state, whose order, uneven filling of the orbitals or slight distortion can give a site a gradient or an asymmetry that the structure's symmetry forbids. Where it makes a site's atoms differ, the largest is given. An NQR line leaves out the hyperfine field of that order, which would split it.", "The remaining notes are on the crystal's structure and ground state.", "In our tests on five chlorides and bromides, the gap in r²SCAN with a U was up to 1.5 eV too narrow.", "r²SCAN+U+rVV10 can choose the wrong magnetic order, or give one to a crystal that really has none.", "Where Cu is beyond divalent, the gap and the moments can be false: r²SCAN with a U gave both to LaCuO₃, whose films are paramagnetic metals (Wang et al., arXiv:2504.07369, 2025)."], "caution": "The crystal's structure or ground state is in some doubt; see the notes after the results.", "values": {"sites": {"Cs": {"Vzz_1e21_V_per_m2": 1.18, "asymmetry": 0.0, "isotope": "133Cs", "quadrupole_coupling_size_MHz": 0.098, "highest_NQR_line_MHz": 0.021}, "Cu": {"Vzz_1e21_V_per_m2": -12.4, "asymmetry": 0.0, "Vzz_axis": "along c", "isotope": "63Cu", "quadrupole_coupling_size_MHz": 65.7, "highest_NQR_line_MHz": 32.9}, "Ni": {"Vzz_1e21_V_per_m2": -10.4, "asymmetry": 0.0, "isotope": "61Ni", "quadrupole_coupling_size_MHz": 40.8, "highest_NQR_line_MHz": 20.4}, "Cl1": {"Vzz_1e21_V_per_m2": 14.2, "asymmetry": 0.0, "isotope": "35Cl", "quadrupole_coupling_size_MHz": 28.0, "highest_NQR_line_MHz": 14.0}, "Cl2": {"Vzz_1e21_V_per_m2": 19.6, "asymmetry": 0.09, "isotope": "35Cl", "quadrupole_coupling_size_MHz": 38.7, "highest_NQR_line_MHz": 19.4}}}, "structure": {"cell": {"a": 6.865, "c": 10.484}, "sites": [["Cs", "4d", 0, 0.5, 0.25], ["Cu", "2a", 0, 0, 0], ["Ni", "2b", 0, 0, 0.5], ["Cl", "4e", 0, 0, 0.2822], ["Cl", "8h", 0.2384, 0.2384, 0]], "relaxed_in": "r²SCAN+U+rVV10 (U = 3 eV on Cu and 2.4 eV on Ni)", "starting_structure": "a calculated one from the Alexandria database"}, "ground_state": {"method": "r²SCAN+U+rVV10", "program": "our DFT code", "energy_above_hull_meV_per_atom": 50, "magnetic_order": "antiferromagnetic", "kind_of_order_is_decided_in_this_method": false}, "notes_on_the_results": {"notes": ["By Löwdin's projections, Cu's d orbitals hold 9.46 electrons, and dxy + dx²−y² − (dxz + dyz)/2 − dz² is −0.49, with z along the axis of Vzz. These counts move charge from anions to cations, so they compare only between sites with like neighbours, and to about 0.03 electron. A positive imbalance makes Vzz more positive, but uneven p orbitals, which aren't counted, often outweigh it.", "The remaining notes are on the crystal's structure and ground state.", "The crystal's relaxation moved far from the starting structure.", "Against the structure on which the magnetic orders were first compared, the lowest one's relaxation strains the crystal by up to 4.9% and shifts atoms by up to 0.23 Å.", "The electrons with a U may settle in several states, and this is the lowest that a search found in this cell."]}, "run_times": {"this_property": ["Our DFT code, r²SCAN+U+rVV10 single point with electric field gradients (20 atoms, 192 k-points, spin-polarised): 48 s on 16 vCPUs (Intel Xeon).", "Our DFT code, r²SCAN+U+rVV10 single point (20 atoms, 192 k-points, spin-polarised): 88 s on 16 vCPUs (Intel Xeon).", "Together these used 36 vCPU-minutes."]}}